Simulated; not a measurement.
{"step": "Mo(Cp)* + H* → Mo* + CpH*", "abbreviations": {"CpH": "cyclopentadiene, C5H6", "Cp": "cyclopentadienyl, C5H5"}, "face": "β-Mo₂N(001)", "about": "Part of a network of reactions for the thermal atomic layer deposition of Mo2N on itself. The slab was cut from the crystal at rev-vdW-DF2's lattice (a = 4.244, c = 7.987 Å), and is 10.3 Å thick, with its lowest 67% of atoms held and Mo and N outermost. In rev-vdW-DF2 it had the lowest surface energy of 12 endings with the film's own formula, of 8 low-index faces that aren't polar, each in its smallest cell. In rev-vdW-DF2's tests of this slab with Cl, CO and an adatom, a finer k-mesh than the energies' moved an energy of adsorption by up to 0.03 eV (1.3%), a wider cell (where the site was the same) by 0.01 eV (0.4%), and more held layers by 0.01 eV (0.6%), where the percentages are of those energies' mean size. In rev-vdW-DF2 3.5% of the bulk crystal's phonon modes are imaginary, down to 125i cm⁻¹, so it may distort, though this slab didn't. By that functional's static energies this ending would take up more N wherever the film is stable, so a lone fragment here binds to a face that would probably be partly covered. Vibrations are taken on a rigid slab, so by the reduced mass the stretch of a bond to one of its N, other than H's, can be a quarter or more too low. The film is taken to be this form of the crystal, though it may grow in another, or be amorphous.", "method": "Plane-wave PAW DFT in our DFT code. rev-vdW-DF2 made the structures and vibrations, from starts that learned potentials proposed, and r²SCAN+rVV10, optB88-vdW and RPBE are single points on those structures. optB88-vdW is close kin to rev-vdW-DF2, so their agreement shows little, and RPBE has no dispersion, so it binds large fragments too weakly. A star marks what is adsorbed. Each fragment is alone in its cell on a clean face, where a film that grows is crowded and rough. Energies are electronic, with no zero-point energy unless they say so. The slab is Mo72N36, with its lowest 72 atoms held, in a cell of 1.08 nm² by 27.5 Å, with a dipole correction. Its k-mesh is 2×2 shifted for structures and 3×3 shifted for energies, which are extrapolated from a Gaussian smearing of 0.2 eV. Each energy had a search for lower electronic states. rev-vdW-DF2's also tested for a magnet, and the other methods have spin only where it found one. Wavenumbers are with the slab held still, so by the reduced mass the stretch of a bond to one of its atoms is too low, by up to about half where that atom is much the lighter. Reactants and products are each at their lowest found, and apart, from runs that aren't among those timed here. Atoms count as bonded within 1.22 times the sum of their covalent radii plus 0.1 Å, and hollows of different stacking aren't told apart.", "search": "The learned potential PET-MAD began 64 scans, and refined the lowest. Another learned potential climbed from 32 copies of the lowest tops. DFT tried 3 of the lowest paths, and a lower one may exist. Moves between sites and conformers are taken to be faster than the step. One calculator jumped between all these structures, which is the likely cause of any warning on its trajectory's energy.", "known_errors": ["Against 15 barriers of small molecules on Ru, Rh, Ir and NiAl, derived from measurements (three are those of functionals that match molecular beams, one of them RPBE), the mean absolute error was 0.41 eV (46% of the mean size) in rev-vdW-DF2, 0.50 (55%) in r²SCAN+rVV10, 0.35 (39%) in optB88-vdW and 0.16 (18%) in RPBE. On average rev-vdW-DF2 put the 7 from the gas 0.56 eV (77%) too low, the 5 splittings on the surface 0.29 eV (31%) too low and the 3 recombinations 0.28 eV (22%) too high. In rev-vdW-DF2, 29 differences between them of over 0.2 eV (0.87 on average) were 58% off, and 86% had the right sign. So rev-vdW-DF2 missed our pass mark (0.2 eV and 25%, with differences under 50% off and 85% right in sign). RPBE met it. Trends between faces are barely tested. No measured case had a halogen, a precursor or a large ligand, or was on Mo or a silicide.", "In all 26 whole reactions that were checked against tabulated enthalpies (of metal halides, carbonyls and RuO₄), all four methods put the way from the gaseous precursor to the film too far uphill, by a mean 1.6 to 1.9 eV a molecule (47% to 57% of the mean size). Their spread doesn't show this error, and how it's shared among the steps is unknown.", "A random 162 steps were searched again on PET-MAD alone, about three times as hard and from another seed. In rev-vdW-DF2 its top was over 0.1 eV lower (about 14% of a typical barrier) in 24, and that much higher in 11. Only 10 of the lower ones were converged saddles that lead to the products, and those were at most 0.5 eV lower.", "As a test of the program alone, VASP made r²SCAN+rVV10 single points on the same structures for 1099 steps of smaller fragments without spin. Its barriers differed from our DFT code's by a mean 0.004 eV (0.6% of their mean size), and by at most 0.03."], "outcome": "On the lowest proposed path DFT couldn't converge this step's saddle, so the barrier is only an estimate, which may be too high or too low. The top is no stationary point: DFT relaxed it with its reacting coordinates held where PET-MAD's path was highest, and with springs on any other bond within the adsorbate that was about to part. Its distances from the slab were held too, as a first relaxation slid away from that point or was otherwise unsound. ", "reaction_energy_eV": {"rev-vdW-DF2": 0.66, "r²SCAN+rVV10": 0.87, "optB88-vdW": 0.73, "RPBE": 1.37, "range": "0.71 eV, 78% of their mean size (0.21 eV without RPBE)", "signs": "agree"}, "in_rev-vdW-DF2": {"apart": {"Mo(Cp)*": "Mo to 4 Mo and 1 N", "H*": "H to 4 Mo", "Mo*": "Mo to 5 Mo", "CpH*": "C to 2 Mo (×2); H to 1 Mo (×2); C to 1 Mo (×2)"}, "at_the_top": {"bonds_to_the_slab_Å": {"Mo1–N(s)": [1.97], "Mo1–Mo(s)": [2.3, 2.65, 3.02], "C2–Mo(s)": [2.5], "C6–Mo(s)": [2.7], "H12–Mo(s)": [1.94]}, "own_bonds_Å": {"C2–C4": 1.45, "C4–C6": 1.42, "Mo1–C8": 2.47, "C6–C8": 1.44, "Mo1–C10": 2.5, "C2–C10": 1.45, "C8–C10": 1.42, "Mo1–H12": 1.86}, "bader_charge_e": -0.32, "bader_charges_e": {"Mo1": 0.72, "C2": -0.19, "C4": -0.16, "C6": -0.14, "C8": -0.13, "C10": -0.16}, "work_function_eV": {"clean": 4.15, "with_it": 3.71}, "d_band_centre_of_the_bonded_atoms_when_clean_eV": -0.3, "largest_move_of_a_slab_atom_Å": 0.29, "wavenumbers_cm-1": "94i 44 75 99 138 168 212 230 253 466 541 569 644 686 694 724 787 824 835 948 985 1023 1027 1055 1103 1216 1292 1312 1319 1348 1394 2915 3090 3102 3110 3124", "structure_Å": "Mo1 0.00 0.00 1.46; C2 2.96 0.63 2.23; H3 3.60 1.50 2.28; C4 3.39 -0.68 1.80; H5 4.46 -0.89 1.64; C6 2.48 -1.64 2.31; H7 2.64 -2.72 2.34; C8 1.53 -0.96 3.15; H9 0.81 -1.45 3.81; C10 1.82 0.43 3.11; H11 1.39 1.21 3.75; H12 -0.62 -1.73 1.77; Mo(s) -0.84 1.18 -0.32; N(s) 0.96 -0.64 -0.14; Mo(s) -0.82 -1.94 -0.15; Mo(s) 2.34 0.99 -0.17; Mo(s) 2.43 -2.01 -0.36"}}, "notes_on_the_results": {"doubts": ["The minimum just before the top, with the reactants side by side, lies 0.17 eV below them apart, so the barrier from there is that much higher."]}, "run_times": ["a search for a fragment's poses with the learned potential PET-MAD (119 atoms): 1,283 s on 16 vCPUs (Intel Xeon).", "a search for a step's saddles with the learned potential PET-MAD (120 atoms): 6,626 s on 16 vCPUs (Intel Xeon).", "rev-vdW-DF2 search for a saddle and its ends in our DFT code, with the learned potential PET-MAD choosing the steps (120 atoms): 17,612 s on 16 vCPUs (Intel Xeon).", "rev-vdW-DF2 relaxation of a slab in our DFT code (108 atoms): 56 s on 16 vCPUs (AMD EPYC).", "rev-vdW-DF2 single point on a slab in our DFT code, with a search for lower electronic states, 3 runs (108 to 120 atoms): 31 to 1,487 s each on 16 vCPUs (AMD EPYC, Intel Xeon).", "r²SCAN+rVV10 single point on a slab in our DFT code, with a search for lower electronic states, 2 runs (108 to 120 atoms): 227 to 356 s each on 16 vCPUs (AMD EPYC, Intel Xeon).", "optB88-vdW single point on a slab in our DFT code, with a search for lower electronic states, 2 runs (108 to 120 atoms): 85 to 95 s each on 16 vCPUs (AMD EPYC, Intel Xeon).", "RPBE single point on a slab in our DFT code, with a search for lower electronic states, 2 runs (108 to 120 atoms): 65 to 122 s each on 16 vCPUs (AMD EPYC, Intel Xeon).", "searches for saddles and their ends with a learned potential, and not DFT (120 atoms): 28 s on one shared H100.", "rev-vdW-DF2 relaxation of a held top in our DFT code, with the learned potential PET-MAD choosing the steps (120 atoms): 201 s on 16 vCPUs (Intel Xeon).", "rev-vdW-DF2 force constants of an adsorbate by finite differences in our DFT code, 2 runs (120 atoms): 847 to 3,214 s each on 16 vCPUs (AMD EPYC, Intel Xeon)."]}